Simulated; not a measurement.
{"formula": "CdIn2S4", "space_group": "Fd-3m", "property": "relaxed structure and ground state", "method": {"name": "SCAN", "program": "VASP 6.6.1", "in_general": "The crystal is relaxed with density functional theory in VASP, a plane-wave PAW code, using SCAN, a meta-GGA functional, with spin. DFT starts from a learned potential's guess (PET-MAD or PET-OMat) where that lies near the starting structure, and from the starting structure too where the guess goes far. A few collinear magnetic orders are tried wherever a moment survives, and the relaxation keeps the starting symmetry unless such an order lowers it. All this is at 0 K, for perfectly ordered crystals, without zero-point energy, spin–orbit coupling, a Hubbard U or long-range dispersion forces. VASP gives the energies, forces and stresses, and our own optimiser moves the atoms and the cell, with the stress corrected for the finite cutoff.", "caveats": ["It is calculated as a normal spinel, with all the Cd on the tetrahedral sites. Real samples can be partly inverted."]}, "values": {"volume_Å3_per_atom": 23.06, "density_g_per_cm3": 4.84, "formation_energy_eV_per_atom": -0.784, "band_gap_eV": 1.73, "least_direct_gap_eV": 1.86, "magnetic_order": "none"}, "structure": {"origin_choice": 2, "cell": {"a": 10.89}, "sites": [["Cd", "8a", 0.125, 0.125, 0.125], ["In", "16d", 0.5, 0.5, 0.5], ["S", "32e", 0.2594, 0.2594, 0.2594]], "relaxed_in": "SCAN", "starting_structure": "a measured one from the Crystallography Open Database", "before_relaxation": {"space_group": "Fd-3m", "origin_choice": 2, "cell": {"a": 10.797}, "sites": [["Cd", "8a", 0.125, 0.125, 0.125], ["In", "16d", 0.5, 0.5, 0.5], ["S", "32e", 0.261, 0.261, 0.261]]}}, "measured": ["Measured at an unlisted temperature: a = 10.797 Å (Hahn and Klingler, Zeitschrift für anorganische und allgemeine Chemie, 1950; COD 9012323). The relaxed volume is 2.6% larger. In the measured cell, the relaxed fractional coordinates put every atom within 0.03 Å of its measured place."], "notes_on_the_results": {"notes": ["Relaxed CdIn₂S₄: space group Fd-3m, 14 atoms in the primitive cell, 23.06 Å³ per atom, 4.84 g/cm³", "Neighbours: Cd has 4 S at 2.53 Å [CdS₄ tetrahedron]. In has 6 S at 2.62 Å [InS₆ octahedron, angles 85 to 95°]. S has 1 Cd at 2.53 Å and 3 In at 2.62 Å. The shortest In–In distance is 3.85 Å.", "Formation energy: −0.784 eV per atom, from hcp Cd (space group P6_3/mmc), tetragonal In (space group I4/mmm) and orthorhombic S₈ (space group Fddd).", "Magnetism: no moments survive from a start with parallel spins.", "Band gap (SCAN): 1.73 eV, indirect, from a point near k = (0.59, 0.59, 0) to Γ. The least direct gap is 1.86 eV, at Γ. Here k is in the reciprocal axes of the conventional cell."]}, "run_times": {"this_calculation": ["VASP, SCAN single point, 2 runs (14 atoms): 5.1 min (16 k-points, spin-polarised, light settings) and 5.7 min (4×4×4 k-mesh) on 4 vCPUs (AMD EPYC).", "The learned potential PET-OMat, finite-difference Hessian to precondition DFT's relaxation (14 atoms): 10 s on 4 vCPUs (AMD EPYC).", "VASP, SCAN relaxation (14 atoms, 16 k-points, 3 steps): 2.9 min on 16 vCPUs (AMD EPYC).", "VASP, SCAN single point with band energies (14 atoms, 3×3×3 k-mesh, bands at 41 k-points): 14 min on 4 vCPUs (AMD EPYC).", "Together these used 2.4 vCPU-hours."]}}